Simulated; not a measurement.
{"formula": "Cs2RbBiF6", "space_group": "Fm-3m", "property": "elastic stiffness", "method": {"name": "r²SCAN, from the stresses under strains of about 1% with the atoms relaxed, at 0 K", "program": "dft", "known_error": "In our tests of r²SCAN on semiconductors and insulators without moments, the bulk modulus was typically 6% from the measured one (167 crystals), and the shear modulus 4%, mostly too high (57)."}, "notes": ["The constants are the independent ones, in Voigt's notation.", "The first three moduli are a polycrystal's, as Hill's means of Reuss's and Voigt's bounds, and they give the sound speeds and the Debye temperature. The hydrostatic bulk modulus is a single crystal's, in the limit of zero pressure. The minimum conductivity is Cahill's estimate of what vibrations alone would carry in the same solid fully disordered, at high temperature, and isn't the crystal's.", "An elastically stable crystal can still have unstable vibrations.", "The values leave out spin–orbit coupling.", "The remaining notes are on the crystal's structure and ground state.", "A real form can lie above another if it is made at high pressure or temperature. DFT can also misrank two forms, as r²SCAN puts rutile above anatase, and hcp Co above bcc.", "Without spin–orbit coupling, the gap in r²SCAN of a compound of Pb, Bi or Po can be far wider than the real one, as it is in PbTe and Bi₂Te₃.", "With spin–orbit coupling a gap in r²SCAN is usually too narrow, so it needn't be nearer the real one than the gap without."], "caution": "Some of these results are doubtful; see the notes after them.", "values": {"bulk_modulus_GPa": 28.7, "shear_modulus_GPa": 6.8, "young_modulus_GPa": 18.8, "poisson_ratio": 0.39, "elastically_stable": true, "elastic_constants_GPa": {"C11": 66.9, "C12": 9.6, "C44": 0.9}, "density_g_per_cm3": 4.74, "hydrostatic_bulk_modulus_GPa": 28.7, "bulk_modulus_bounds_GPa": [28.7, 28.7], "shear_modulus_bounds_GPa": [1.5, 12.0], "universal_anisotropy_index": 35, "bulk_over_shear_modulus": 4.25, "young_moduli_along_x_y_z_GPa": [64.5, 64.5, 64.5], "linear_compressibilities_along_x_y_z_per_TPa": [11.6, 11.6, 11.6], "longitudinal_sound_speed_km_per_s": 2.82, "transverse_sound_speed_km_per_s": 1.19, "mean_sound_speed_km_per_s": 1.35, "debye_temperature_K": 140, "minimum_lattice_thermal_conductivity_W_per_m_K": 0.35}, "structure": {"cell": {"a": 9.813}, "sites": [["Cs", "8c", 0.25, 0.25, 0.25], ["Rb", "4a", 0, 0, 0], ["Bi", "4b", 0.5, 0.5, 0.5], ["F", "24e", 0.2703, 0, 0]], "relaxed_in": "r²SCAN", "starting_structure": "a measured one from the Crystallography Open Database"}, "ground_state": {"method": "r²SCAN", "program": "dft", "energy_above_hull_meV_per_atom": 19, "magnetic_order": "none"}, "notes_on_the_results": {"notes": ["The crystal is so anisotropic that its polycrystal's shear modulus, and what follows from that, is only a rough guide.", "Its softest strain costs so little that a small error could make it unstable, so the shear modulus, and all that follows from that, is rough.", "The remaining notes are on the crystal's structure and ground state.", "The crystal lies 19 meV per atom above another structure of this formula, one from Alexandria in space group P2_1/c."]}, "run_times": {"this_property": ["r²SCAN relaxation in a fixed cell for the elastic constants, 2 runs (10 atoms, 5×5×5 k-mesh): 13 s (6 steps) and 13 s (5 steps) on 16 vCPUs (AMD EPYC).", "r²SCAN relaxation in a fixed cell for the elastic constants (10 atoms, 5×5×5 k-mesh, 2 steps): 12 s on 4 vCPUs (AMD EPYC).", "Together these used 7.7 vCPU-minutes."]}}